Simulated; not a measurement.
{"formula": "Sr2Cu4AuGe3", "space_group": "P-4m2", "property": "Mössbauer parameters", "of": {"nucleus": "197Au"}, "method": {"name": "r²SCAN", "program": "dft", "known_error": "Those of linear gold(I) were 11 to 38% too small, and those of square-planar gold(III) up to 1.9 mm/s off, most of all where the measured one is near zero."}, "notes": ["Spin–orbit coupling is left out, which can move the gradients at and beside Au. In our tests it moved some heavy elements' by next to nothing, and Bi's in Bi₂Se₃ by over half.", "The line was fitted to shifts from −1.47 to +2.45 mm/s, so one outside that range may be further off."], "values": {"sites": {"Au": {"isomer_shift_mm_per_s": null, "quadrupole_splitting_mm_per_s": 2.05, "Vzz_1e21_V_per_m2": 19.3, "asymmetry": 0, "Vzz_axis": "along c"}}}, "structure": {"cell": {"a": 4.31, "c": 10.086}, "sites": [["Sr", "2g", 0, 0.5, 0.2454], ["Cu", "1a", 0, 0, 0], ["Cu", "1b", 0.5, 0.5, 0], ["Cu", "2g", 0, 0.5, 0.6352], ["Au", "1c", 0.5, 0.5, 0.5], ["Ge", "1d", 0, 0, 0.5], ["Ge", "2g", 0, 0.5, 0.877]], "relaxed_in": "r²SCAN", "starting_structure": "a calculated one from the Alexandria database"}, "ground_state": {"method": "r²SCAN", "program": "dft", "energy_above_hull_meV_per_atom": 74, "magnetic_order": "none"}, "notes_on_the_results": {"notes": ["The parameters are for atoms at rest. Velocities are for the γ ray of 77.3 keV. The splitting has the sign of eQVzz, for the ground level's tabulated quadrupole moment Q of +547 mb (Stone, IAEA, INDC(NDS)-0833, 2021).", "At Au the isomer shift comes out as +3.87 mm/s.", "By Löwdin's projections in the DFT code, Au's d orbitals hold 9.70 electrons, and dxy + dx²−y² − (dxz + dyz)/2 − dz² is −0.01, with z along the axis of Vzz. These counts move charge from anions to cations, so they compare only between sites with like neighbours, and to about 0.03 electron. A positive imbalance makes Vzz more positive, but uneven p orbitals, which aren't counted, often outweigh it.", "The isomer shift is against a source in Pt, from the density at the nucleus by a straight line that is fitted to the measured shifts of 12 sites. It misses those by nearly a fifth of their range, so the shift isn't given as a value."]}, "run_times": {"this_property": ["r²SCAN single point with electric field gradients (10 atoms, 2,250 k-points): 3.4 min on 4 vCPUs (Intel Xeon).", "r²SCAN single point with electric field gradients on a coarser k-mesh as a check (10 atoms, 968 k-points): 61 s on 4 vCPUs (Intel Xeon).", "r²SCAN single point (10 atoms, 486 k-points): 59 s on 4 vCPUs (Intel Xeon).", "Together these used 22 vCPU-minutes."]}}